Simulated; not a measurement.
{"formula": "SrHgGeS4", "space_group": "Ama2", "property": "band gap", "method": {"name": "HSE06, without phonons or spin–orbit coupling, but for the values that name the coupling", "program": "dft", "known_error": "In our tests on 150 semiconductors to which it gave 1 to 4 eV, HSE06 missed the measured gap by 0.3 eV on average, and was up to about 1 eV too narrow in ionic ones."}, "notes": ["The change that spin–orbit coupling makes to the gap is from HSE06 made self-consistent with it.", "Coordinates of k are in the reciprocal axes of the conventional cell."], "values": {"band_gap_eV": 2.91, "gap_type": "direct", "valence_top_at": "zone-boundary point k = (0, 1, 0)", "conduction_bottom_at": "zone-boundary point k = (0, 1, 0)", "least_direct_gap_eV": 2.91, "band_gap_with_spin_orbit_eV": 2.88, "least_direct_gap_with_spin_orbit_eV": 2.88}, "structure": {"cell": {"a": 10.33, "b": 10.274, "c": 6.448}, "sites": [["Sr", "4a", 0, 0, 0], ["Hg", "4b", 0.25, 0.1718, 0.449], ["Ge", "4b", 0.25, 0.285, 0.9846], ["S", "4b", 0.25, 0.0962, 0.8065], ["S", "4b", 0.25, 0.4372, 0.7479], ["S", "8c", 0.0792, 0.2732, 0.1943]], "relaxed_in": "r²SCAN+rVV10", "starting_structure": "a calculated one, made by putting other elements into a structure from the Materials Project or the Crystallography Open Database and relaxing it with the learned potential PET-OMat"}, "ground_state": {"method": "r²SCAN+rVV10", "program": "dft", "energy_above_hull_meV_per_atom": 0, "band_gap_eV": 2.2, "band_gap_with_spin_orbit_eV": 2.18, "magnetic_order": "none"}, "run_times": {"this_property": ["HSE06 single point with band energies (14 atoms, 32 k-points, bands at 1 k-point): 16 s on 16 vCPUs (AMD EPYC).", "HSE06 single point (14 atoms, 16 k-points): 12 s on 16 vCPUs (AMD EPYC).", "HSE06+SOC single point (14 atoms, 16 k-points): 82 s on 16 vCPUs (AMD EPYC).", "Together these used 29 vCPU-minutes."]}}